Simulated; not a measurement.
{"material": "amorphous SiO₂/largely crystalline HfO₂ with an oxide layer of 50% Dy and 50% W", "family": "dipole layers between amorphous silica and largely crystalline hafnia", "design": {"dopant": "Dy", "codopant": "W", "share": 50}, "added_cations_1e14_per_cm2": {"Dy": 3.63, "W": 3.63}, "method": "Learned potentials made this structure. NEP89 quenched the two films, and PET-MAD relaxed them, and then, with every mass set to 25 u, melted the middle of the stack at 5000 K, held it at 3200 K for 4.5 ps, cooled it to 1400 K in 9 ps and then to 100 K, and relaxed it. r²SCAN in our DFT code at 500 eV (PAW, Γ point, dipole correction) then relaxed it for up to 12 steps, towards 0.12 eV/Å. Atoms tagged 0 stayed where the potentials put them, and those tagged 2 moved as one body. The undoped stacks' and crystalline oxides' values were calculated beforehand in our DFT code, with the same PAW files. A threshold shift is the vacuum step of a blank, which is the same stack with a layer of HfO₂, less this stack's. The learned potential is poor for open 4f shells, so it melted Y in place of Dy, and only the DFT relaxation tells the two apart. There Dy is trivalent, with its 4f electrons held in the core, so their levels are left out of the gap.", "check_against_measurements": "This method missed its check: for six elements, differences between mean shifts were 0.32 V off, where 0.25 was allowed and predicting no change gives 0.44. That supports a large change's direction, and not its size. The other quantities are unchecked. Measured with Dy alone, in other stacks: about −0.25 V from a 1 nm cap, of which an unknown share reached the interface (Van Elshocht et al., Journal of Vacuum Science and Technology B 27, 209, 2009). No measured shift was compared for W.", "limits": "There is no silicon channel, gate metal or fixed charge, and the layer was put at the interface by hand. The potentials have no explicit long-range electrostatics. PET-MAD's energies favour large dipoles more than r²SCAN's do, so it probably exaggerates differences between layers. The slab's free faces can set its gap. The melt's height is fixed by an assumed volume for each oxide, which the added thickness mostly repeats.", "note": "This is one small glass. Its step scatters from glass to glass by 0.6 to 1.2 V, depending on the layer, so only the mean of many is a prediction. A state's shares are as our DFT code divides it among the atoms, and another division would give other shares.", "caution": "Some of these results are doubtful; see the notes after them.", "zero_of_the_shifts": "The blank only adds HfO₂ to HfO₂, which should shift nothing, yet its vacuum step lies 0.26 ± 0.05 V from that of the stack with no layer, for an unknown cause. So the zero of these shifts is unsure by about that much, and those from the blank were mostly more negative than the measured ones.", "threshold_shift_of_all_cells_V": {"mean": -0.297, "standard_error": 0.073, "cells": 128, "mean_from_the_stack_with_no_layer": -0.032}, "r2SCAN": {"vacuum_step_hafnia_less_silica_eV": -1.19, "slab_gap_eV": 2.623, "highest_filled_state_shares": {"O": 0.94, "Si": 0.0, "Hf": 0.04, "Dy": 0.01, "W": 0.0}, "lowest_empty_state_shares": {"O": 0.39, "Si": 0.01, "Hf": 0.01, "Dy": 0.03, "W": 0.56}, "threshold_shift_V": -0.33, "largest_force_left_eV_per_angstrom": 0.084, "dopants": {"Dy": {"effective_coordination_number": 5.18, "oxygen_bond_angstrom": 2.233, "share_of_its_oxygens_on_Si": 0.21, "share_of_its_oxygens_on_Hf": 0.42}, "W": {"effective_coordination_number": 4.52, "oxygen_bond_angstrom": 1.827, "share_of_its_oxygens_on_Si": 0.24, "share_of_its_oxygens_on_Hf": 0.24}}, "Si_O_Si_bridges": 44, "oxygens_on_one_Si": 8, "O_O_bonds": 0}, "structure_from_the_learned_potentials": {"cell_angstrom": [10.5, 10.5, 30.0], "elements": "O Si O Si O O O Si O O Si Si O O Si Si O Si O Si O O O O O O Si O O Si Si O Si O O O O O O O O O Si O Si Si Si Si O O O O O O O O Si Si O O O O Si Si O O Si O O O O Si O O Hf O Hf O O O O O O O Hf Hf O Hf O O O O O O O O O O O Hf O Hf O O O Hf Hf O Hf O Hf O O O O Hf O O O O O Hf Hf Hf O Hf O Hf O O O O O Hf Hf O Hf Hf Hf O Hf O Hf O O O Dy O W Dy O O O O Dy W O W O O O O O O W O Dy O O O", "tags": "10011010111001110001011000111001110010000001100101111000100010110011111012112111111111122212211122222221211122212221212122211111222121122221112211111111111111111111111111", "positions_angstrom": [[6.166, 1.35, 12.365], [8.084, 5.656, 6.62], [2.458, 1.23, 7.816], [2.579, 1.619, 13.982], [6.195, 8.134, 10.665], [4.621, 7.228, 5.525], [2.218, 3.119, 9.915], [8.967, 0.831, 7.204], [2.391, 5.664, 15.055], [6.554, 0.972, 14.986], [2.474, 1.909, 10.976], [7.81, 8.662, 6.821], [7.625, 8.585, 8.454], [8.389, 6.836, 10.701], [3.216, 6.66, 11.312], [6.713, 9.273, 9.624], [8.011, 5.58, 8.248], [2.859, 3.557, 5.787], [8.404, 7.239, 6.293], [6.969, 4.631, 13.213], [5.014, 1.647, 7.263], [9.958, 6.099, 15.37], [8.521, 4.136, 12.824], [6.356, 9.006, 6.189], [0.539, 3.223, 7.984], [4.599, 8.04, 7.988], [5.674, 2.306, 11.153], [9.123, 4.43, 10.229], [6.462, 5.935, 12.343], [5.016, 5.669, 5.939], [3.93, 6.607, 8.414], [7.529, 10.335, 10.537], [1.226, 7.389, 9.234], [4.119, 6.292, 10.014], [9.648, 1.973, 6.256], [4.716, 5.544, 7.517], [1.713, 0.685, 10.218], [10.43, 6.488, 8.972], [6.643, 5.344, 5.855], [5.637, 10.237, 8.778], [2.336, 6.854, 8.172], [2.965, 3.714, 7.398], [6.07, 1.26, 8.41], [6.66, 3.645, 11.426], [7.172, 7.295, 11.722], [10.417, 3.417, 6.466], [4.815, 8.59, 6.459], [8.73, 0.432, 11.472], [9.85, 0.458, 8.499], [10.038, 10.132, 10.953], [8.694, 0.362, 13.046], [1.961, 1.978, 12.501], [1.762, 7.084, 10.742], [3.967, 4.629, 5.192], [7.546, 1.38, 7.762], [0.984, 8.976, 9.064], [5.769, 1.831, 13.88], [3.644, 0.997, 6.674], [3.87, 9.921, 6.244], [9.304, 4.615, 6.235], [4.09, 2.03, 11.134], [1.226, 3.705, 5.483], [8.989, 5.897, 9.522], [8.369, 3.52, 11.307], [8.76, 9.914, 6.416], [3.258, 1.998, 5.427], [0.405, 10.37, 9.625], [7.626, 8.176, 12.969], [6.091, 2.25, 9.625], [8.839, 2.022, 11.05], [2.021, 2.653, 15.023], [2.073, 2.758, 8.351], [6.028, 3.46, 13.903], [3.062, 9.221, 22.986], [8.034, 3.962, 19.291], [6.584, 7.882, 19.186], [1.31, 8.107, 23.272], [3.115, 2.596, 19.229], [8.266, 2.624, 20.953], [1.193, 0.026, 20.904], [2.083, 0.093, 14.357], [8.271, 7.826, 21.194], [6.144, 2.478, 19.019], [1.261, 4.739, 17.396], [3.001, 1.144, 20.647], [3.125, 6.534, 20.686], [4.775, 7.868, 21.109], [10.061, 0.194, 24.374], [8.309, 4.292, 24.801], [4.808, 4.291, 24.808], [3.133, 5.526, 12.51], [8.312, 1.486, 24.75], [1.312, 9.546, 24.798], [8.254, 5.056, 17.396], [9.992, 10.247, 18.965], [1.419, 7.876, 21.071], [10.06, 9.222, 22.985], [8.309, 9.544, 24.8], [4.81, 6.734, 24.751], [3.062, 5.441, 24.377], [10.057, 1.444, 22.79], [3.062, 0.191, 24.377], [1.307, 6.736, 24.743], [6.31, 5.053, 19.151], [1.306, 1.487, 24.747], [10.114, 1.225, 20.632], [1.276, 9.049, 19.394], [8.412, 2.142, 18.225], [6.56, 0.192, 24.377], [3.063, 3.972, 22.986], [8.308, 2.856, 23.275], [4.738, 5.309, 21.092], [6.556, 3.973, 22.987], [3.062, 1.445, 22.795], [4.811, 9.543, 24.804], [1.429, 3.882, 19.272], [6.555, 6.695, 22.795], [4.846, 0.12, 20.696], [6.558, 9.223, 22.985], [1.257, 2.595, 21.111], [10.06, 6.694, 22.79], [8.309, 8.107, 23.274], [6.559, 5.441, 24.379], [10.018, 6.25, 20.69], [3.156, 7.734, 18.997], [8.34, 9.018, 19.599], [3.696, 7.829, 12.392], [4.829, 9.225, 19.163], [1.313, 4.294, 24.8], [3.061, 6.695, 22.793], [4.814, 1.486, 24.753], [8.161, 5.365, 20.836], [8.311, 6.733, 24.744], [4.727, 3.854, 19.669], [6.449, 6.514, 20.678], [10.061, 3.97, 22.985], [4.81, 8.105, 23.276], [1.312, 2.856, 23.273], [10.061, 5.442, 24.374], [10.332, 8.982, 14.865], [6.607, 1.21, 20.676], [7.846, 7.819, 16.221], [4.809, 2.855, 23.277], [6.559, 1.447, 22.793], [6.828, 10.367, 19.11], [0.881, 0.354, 16.655], [2.562, 6.456, 17.222], [4.942, 6.581, 14.77], [3.436, 6.779, 13.998], [8.046, 9.582, 14.517], [7.336, 5.385, 14.682], [2.912, 10.225, 19.167], [0.371, 2.072, 18.755], [4.994, 9.932, 17.366], [6.466, 0.95, 17.243], [9.809, 1.321, 17.32], [4.187, 1.592, 14.047], [1.327, 9.424, 15.607], [9.97, 4.537, 19.44], [8.406, 0.049, 20.986], [1.368, 8.395, 17.206], [8.58, 0.114, 16.651], [3.26, 5.156, 18.958], [9.998, 7.665, 19.261], [8.307, 6.135, 15.981], [2.722, 8.197, 15.02], [0.722, 4.198, 15.403], [4.835, 2.571, 21.218], [9.874, 2.538, 16.057], [1.411, 5.354, 20.729]]}, "structure_after_r2SCAN": {"cell_angstrom": [10.5, 10.5, 30.0], "elements": "O Si O Si O O O Si O O Si Si O O Si Si O Si O Si O O O O O O Si O O Si Si O Si O O O O O O O O O Si O Si Si Si Si O O O O O O O O Si Si O O O O Si Si O O Si O O O O Si O O Hf O Hf O O O O O O O Hf Hf O Hf O O O O O O O O O O O Hf O Hf O O O Hf Hf O Hf O Hf O O O O Hf O O O O O Hf Hf Hf O Hf O Hf O O O O O Hf Hf O Hf Hf Hf O Hf O Hf O O O Dy O W Dy O O O O Dy W O W O O O O O O W O Dy O O O", "tags": "10011010111001110001011000111001110010000001100101111000100010110011111012112111111111122212211122222221211122212221212122211111222121122221112211111111111111111111111111", "positions_angstrom": [[6.087, 1.37, 12.32], [8.084, 5.656, 6.62], [2.458, 1.23, 7.816], [2.434, 1.715, 13.954], [6.156, 8.16, 10.637], [4.621, 7.228, 5.525], [2.181, 3.159, 9.904], [8.967, 0.831, 7.204], [2.395, 5.729, 15.049], [6.377, 1.042, 14.917], [2.418, 1.956, 10.966], [7.81, 8.662, 6.821], [7.625, 8.585, 8.454], [8.365, 6.87, 10.69], [3.198, 6.711, 11.325], [6.714, 9.287, 9.614], [8.011, 5.58, 8.248], [2.859, 3.557, 5.787], [8.404, 7.239, 6.293], [6.829, 4.653, 13.127], [5.014, 1.647, 7.263], [9.774, 6.196, 15.225], [8.409, 4.161, 12.825], [6.356, 9.006, 6.189], [0.539, 3.223, 7.984], [4.599, 8.04, 7.988], [5.614, 2.343, 11.119], [9.109, 4.464, 10.254], [6.371, 5.972, 12.26], [5.016, 5.669, 5.939], [3.93, 6.607, 8.414], [7.527, 10.349, 10.525], [1.226, 7.39, 9.232], [4.103, 6.323, 10.026], [9.648, 1.973, 6.256], [4.716, 5.544, 7.517], [1.692, 0.713, 10.208], [10.43, 6.488, 8.972], [6.643, 5.344, 5.855], [5.637, 10.237, 8.778], [2.336, 6.854, 8.172], [2.965, 3.714, 7.398], [6.07, 1.26, 8.41], [6.605, 3.681, 11.39], [7.126, 7.325, 11.692], [10.417, 3.417, 6.466], [4.815, 8.59, 6.459], [8.715, 0.464, 11.46], [9.85, 0.458, 8.499], [10.032, 10.164, 10.962], [8.64, 0.432, 13.032], [1.856, 2.089, 12.463], [1.74, 7.096, 10.743], [3.967, 4.629, 5.192], [7.546, 1.38, 7.762], [0.984, 8.976, 9.064], [5.604, 1.879, 13.799], [3.644, 0.997, 6.674], [3.87, 9.921, 6.244], [9.304, 4.615, 6.235], [4.032, 2.076, 11.116], [1.226, 3.705, 5.483], [8.98, 5.921, 9.525], [8.325, 3.547, 11.302], [8.76, 9.914, 6.416], [3.258, 1.998, 5.427], [0.396, 10.369, 9.625], [7.55, 8.204, 12.948], [6.054, 2.268, 9.606], [8.792, 2.055, 11.027], [1.95, 2.765, 15.012], [2.073, 2.758, 8.351], [5.836, 3.507, 13.796], [2.701, 9.521, 22.894], [7.692, 4.261, 19.181], [6.234, 8.183, 19.093], [0.949, 8.407, 23.179], [2.755, 2.884, 19.155], [7.926, 2.902, 20.817], [0.838, 0.312, 20.824], [1.865, 0.216, 14.312], [7.911, 8.11, 21.097], [5.806, 2.76, 18.921], [0.952, 4.969, 17.284], [2.641, 1.434, 20.561], [2.78, 6.825, 20.602], [4.424, 8.164, 21.02], [9.7, 0.494, 24.282], [7.948, 4.592, 24.708], [4.447, 4.591, 24.716], [3.106, 5.63, 12.555], [7.951, 1.786, 24.657], [0.952, 9.846, 24.706], [7.994, 5.312, 17.305], [9.644, 10.548, 18.881], [1.069, 8.167, 20.976], [9.699, 9.522, 22.893], [7.948, 9.844, 24.708], [4.449, 7.034, 24.658], [2.701, 5.741, 24.284], [9.696, 1.744, 22.698], [2.701, 0.491, 24.285], [0.946, 7.036, 24.651], [5.967, 5.347, 19.045], [0.945, 1.787, 24.655], [9.76, 1.508, 20.566], [0.924, 9.337, 19.315], [8.063, 2.486, 18.002], [6.2, 0.492, 24.284], [2.702, 4.272, 22.893], [7.948, 3.156, 23.182], [4.395, 5.597, 20.995], [6.195, 4.273, 22.895], [2.701, 1.745, 22.702], [4.45, 9.842, 24.712], [1.072, 4.175, 19.194], [6.194, 6.995, 22.702], [4.488, 0.418, 20.597], [6.197, 9.523, 22.892], [0.891, 2.89, 21.021], [9.699, 6.994, 22.698], [7.948, 8.407, 23.182], [6.198, 5.741, 24.286], [9.661, 6.545, 20.605], [2.841, 8.017, 18.911], [7.986, 9.311, 19.51], [3.63, 7.928, 12.379], [4.465, 9.513, 19.079], [0.952, 4.594, 24.708], [2.7, 6.995, 22.701], [4.453, 1.785, 24.66], [7.805, 5.648, 20.74], [7.951, 7.033, 24.652], [4.382, 4.144, 19.572], [6.101, 6.807, 20.582], [9.7, 4.27, 22.893], [4.449, 8.405, 23.183], [0.951, 3.156, 23.181], [9.7, 5.742, 24.281], [10.056, 9.167, 14.822], [6.247, 1.504, 20.585], [7.663, 7.96, 16.064], [4.448, 3.154, 23.185], [6.198, 1.747, 22.7], [6.489, 10.671, 19.022], [0.573, 0.553, 16.592], [2.243, 6.705, 17.137], [4.849, 6.932, 14.796], [3.332, 6.97, 14.023], [7.804, 9.709, 14.47], [7.115, 5.424, 14.608], [2.55, 10.517, 19.085], [0.001, 2.359, 18.678], [4.64, 10.222, 17.284], [6.139, 1.214, 17.154], [9.477, 1.577, 17.239], [4.036, 1.593, 13.958], [1.033, 9.627, 15.576], [9.625, 4.844, 19.354], [8.053, 0.328, 20.907], [1.031, 8.598, 17.166], [8.274, 0.331, 16.612], [2.902, 5.441, 18.882], [9.64, 7.959, 19.179], [8.115, 6.275, 15.825], [2.415, 8.289, 15.012], [0.615, 4.331, 15.281], [4.492, 2.868, 21.12], [9.691, 2.72, 15.912], [1.06, 5.652, 20.639]]}, "notes_on_the_results": {"known_limit": "Where our DFT code holds a lanthanide's 4f shell in the core, it uses pslibrary's PAW files with an added f projector. That projector was set by agreement with VASP, so a repeat in VASP isn't wholly independent. "}, "run_times": ["melt and quench of 2 cells with the learned potential PET-MAD, 64 runs (170 atoms): 2,054 to 5,430 s each on 4 vCPUs (AMD EPYC, Intel Xeon).", "r²SCAN relaxation in our DFT code, 128 runs (170 atoms): 115 to 960 s each on 16 vCPUs (AMD EPYC, Intel Xeon).", "HSE06 single point in our DFT code, 4 runs (170 atoms): 704 to 1,156 s each on 16 vCPUs (AMD EPYC, Intel Xeon)."]}